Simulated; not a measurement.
{"material": "amorphous SiO₂/largely crystalline HfO₂ with an oxide layer of 50% Ca and 50% Ce, at 10.9×10¹⁴ cations/cm²", "family": "thinner and thicker dipole layers between amorphous silica and largely crystalline hafnia", "design": {"dopant": "Ca", "codopant": "Ce", "share": 50, "cations": 12}, "added_cations_1e14_per_cm2": {"Ca": 5.44, "Ce": 5.44}, "method": "Learned potentials made this structure. NEP89 quenched the two films, and PET-MAD relaxed them, and then, with every mass set to 25 u, melted the middle of the stack at 5000 K, held it at 3200 K for 4.5 ps, cooled it to 1400 K in 9 ps and then to 100 K, and relaxed it. r²SCAN at 500 eV (PAW, Γ point, dipole correction) then relaxed it for up to 12 steps, towards 0.12 eV/Å. Atoms tagged 0 stayed where the potentials put them, and those tagged 2 moved as one body. The undoped stacks' and crystalline oxides' values were calculated beforehand in the DFT code, with the same PAW files. A threshold shift is the vacuum step of a blank, which is the same stack with a layer of HfO₂, less this stack's. The blank's layer has as many cations as this one. What HSE06 adds to the blank is taken from a blank with eight. No cell was tested for whether bonds still join the silica to the hafnia.", "check_against_measurements": "At this dose the method failed its check. With La, Al and Y, mean shifts from the blank were 0.37 V off, where predicting no shift gives 0.29, though the three came out in the measured order. From the stack with no layer, which wasn't the check's zero, they were 0.20 V off. The measured values were interpolated or scaled from other doses, and the other elements and quantities are unchecked at this one. No measured shift was compared for Ca. No measured shift was compared for Ce.", "limits": "There is no silicon channel, gate metal or fixed charge, and the layer was put at the interface by hand. The potentials have no explicit long-range electrostatics. PET-MAD's energies favour large dipoles more than r²SCAN's do, so it probably exaggerates differences between layers. The slab's free faces can set its gap. The melt's height is fixed by an assumed volume for each oxide, which the added thickness mostly repeats.", "note": "This is one small glass. Its step scatters from glass to glass by 0.6 to 1.2 V, depending on the layer, so only the mean of many is a prediction. A state's shares are as the DFT code divides it among the atoms, and another division would give other shares.", "zero_of_the_shifts": "The blank only adds HfO₂ to HfO₂, which should shift nothing, yet its vacuum step lies 0.41 ± 0.05 V from that of the stack with no layer, for an unknown cause. So the zero of these shifts is unsure by about that much, and those from the blank were mostly more negative than the measured ones.", "threshold_shift_of_all_cells_V": {"mean": -0.842, "standard_error": 0.06, "cells": 122, "mean_from_the_stack_with_no_layer": -0.416}, "r2SCAN": {"vacuum_step_hafnia_less_silica_eV": -0.81, "slab_gap_eV": 1.547, "highest_filled_state_shares": {"O": 0.87, "Si": 0.01, "Hf": 0.01, "Ce": 0.11, "Ca": 0.01}, "lowest_empty_state_shares": {"O": 0.04, "Si": 0.0, "Hf": 0.0, "Ce": 0.96, "Ca": 0.0}, "threshold_shift_V": 0.249, "largest_force_left_eV_per_angstrom": 0.106, "dopants": {"Ca": {"effective_coordination_number": 4.92, "oxygen_bond_angstrom": 2.348, "share_of_its_oxygens_on_Si": 0.5, "share_of_its_oxygens_on_Hf": 0.54}, "Ce": {"effective_coordination_number": 4.79, "oxygen_bond_angstrom": 2.212, "share_of_its_oxygens_on_Si": 0.28, "share_of_its_oxygens_on_Hf": 0.69}}, "Si_O_Si_bridges": 39, "oxygens_on_one_Si": 19, "O_O_bonds": 0}, "structure_from_the_learned_potentials": {"cell_angstrom": [10.5, 10.5, 31.0], "elements": "O O Si Si Si O O O Si O O Si O O Si O Si O Si Si O O O O O Si O Si O O O O Si O Si Si O O Si O O O O Si O O O O O O Si O O Si O O O O O O Si O Si O Si Si O O O Si Si O O O O O O O Hf O O Hf O Hf O Hf Hf O Hf O Hf Hf O O Hf O O O Hf O O O O O O Hf O O Hf O O Hf O O Hf O Hf O Hf O Hf Hf Hf O Hf O Hf O O O Hf O O O O O O O O O Hf O O Hf Ce Ca O O O O O Ca O Ca O Ca O Ce Ca Ce O O O O Ce O Ce O O O O Ca Ce O", "tags": "111000111001100110111010000111100000001000100111101011110011111010111000221111211121221112211211222122211221112111112111122122111212121122111112111111111111111111111111111111", "positions_angstrom": [[4.898, 5.698, 10.873], [9.235, 1.734, 10.212], [1.234, 6.743, 11.28], [5.177, 0.056, 7.14], [10.236, 8.836, 7.526], [8.065, 0.122, 8.84], [1.369, 3.043, 17.09], [4.803, 8.098, 9.965], [9.69, 2.771, 11.433], [1.141, 4.42, 7.92], [4.697, 5.555, 5.96], [1.889, 4.822, 13.712], [8.787, 9.653, 11.089], [2.021, 5.082, 5.555], [1.091, 3.98, 6.354], [0.665, 0.323, 10.446], [1.748, 0.139, 15.89], [6.965, 6.523, 7.103], [9.536, 0.06, 9.872], [4.79, 4.463, 9.776], [1.166, 6.269, 9.752], [5.476, 10.496, 8.703], [8.333, 7.074, 9.536], [4.266, 1.364, 6.741], [8.49, 2.088, 7.111], [3.159, 6.142, 6.086], [2.283, 10.496, 5.77], [4.794, 9.722, 9.978], [2.875, 5.805, 14.509], [2.534, 2.103, 10.7], [2.708, 7.462, 11.46], [9.384, 10.019, 6.73], [2.674, 8.983, 6.284], [4.204, 9.258, 6.861], [2.622, 1.268, 6.754], [8.585, 3.684, 6.767], [8.774, 4.814, 7.947], [2.877, 6.382, 7.673], [2.11, 0.752, 9.899], [6.706, 0.15, 6.534], [2.934, 7.616, 5.402], [1.292, 8.655, 7.115], [4.76, 3.551, 15.462], [8.154, 0.487, 7.262], [1.854, 2.555, 6.175], [10.363, 7.592, 11.433], [3.186, 4.53, 9.473], [9.012, 4.414, 16.442], [5.433, 3.153, 10.472], [9.471, 7.399, 7.334], [5.055, 3.944, 16.981], [7.084, 4.106, 6.176], [7.885, 7.5, 12.113], [2.159, 2.2, 12.284], [8.494, 2.348, 12.457], [1.209, 0.006, 17.449], [10.009, 3.853, 5.921], [5.543, 4.683, 8.324], [8.138, 6.651, 17.526], [9.643, 4.331, 11.206], [8.826, 7.947, 10.873], [1.991, 9.204, 15.176], [7.906, 5.07, 17.39], [2.164, 1.002, 8.313], [4.373, 7.173, 11.237], [2.068, 5.464, 8.736], [2.833, 0.959, 13.039], [5.648, 10.158, 11.263], [3.775, 8.4, 17.669], [8.352, 6.4, 7.966], [6.032, 5.204, 6.85], [10.206, 9.215, 9.107], [9.285, 3.407, 23.954], [1.78, 10.268, 23.335], [7.287, 7.262, 20.291], [5.364, 2.809, 18.083], [0.72, 1.119, 15.119], [1.803, 10.13, 20.009], [3.222, 8.668, 23.783], [0.228, 3.044, 19.754], [4.593, 6.844, 20.026], [4.596, 10.007, 16.858], [9.864, 8.751, 25.598], [5.803, 3.799, 22.61], [1.81, 1.673, 25.26], [2.991, 1.631, 23.597], [1.322, 1.845, 18.547], [4.875, 5.78, 22.721], [8.512, 5.732, 20.381], [4.039, 3.45, 23.75], [8.597, 1.488, 23.749], [0.445, 0.083, 21.605], [2.042, 7.29, 19.557], [6.721, 4.824, 24.494], [5.833, 0.057, 22.645], [7.156, 4.859, 13.445], [9.676, 7.101, 23.712], [7.123, 7.814, 25.525], [5.847, 6.688, 24.573], [4.231, 0.128, 18.844], [9.79, 10.243, 23.458], [1.415, 3.623, 23.46], [1.891, 8.719, 25.414], [6.763, 2.054, 23.013], [10.118, 6.701, 19.839], [0.536, 6.994, 25.173], [1.634, 6.883, 23.475], [1.75, 1.75, 21.888], [5.74, 7.396, 21.594], [2.212, 5.028, 21.528], [1.803, 5.098, 25.483], [4.782, 1.838, 19.797], [8.047, 4.446, 18.924], [3.248, 0.823, 16.138], [8.326, 0.503, 16.534], [6.727, 1.065, 20.161], [8.63, 5.311, 23.714], [4.89, 7.65, 12.693], [0.539, 3.385, 21.662], [0.25, 7.709, 16.982], [3.479, 8.829, 19.772], [2.934, 5.244, 23.774], [0.422, 3.456, 25.154], [2.999, 8.184, 21.827], [8.293, 8.611, 24.12], [9.806, 1.491, 25.442], [10.262, 2.966, 15.902], [7.56, 4.623, 21.896], [9.618, 1.86, 21.95], [7.29, 10.404, 24.118], [1.083, 6.9, 21.371], [9.826, 5.282, 25.495], [9.7, 6.816, 14.566], [5.307, 8.459, 23.336], [7.312, 6.964, 23.079], [2.942, 2.674, 19.419], [3.852, 6.834, 24.835], [4.218, 0.092, 24.021], [9.531, 1.719, 17.647], [5.247, 9.266, 20.846], [8.854, 7.794, 16.037], [5.121, 3.79, 20.72], [0.191, 8.617, 21.479], [0.598, 10.341, 25.048], [7.483, 9.606, 19.808], [5.395, 5.64, 14.519], [1.18, 5.648, 12.457], [6.503, 0.898, 13.236], [4.92, 9.667, 14.803], [6.467, 0.181, 17.114], [9.552, 0.005, 20.008], [3.126, 9.237, 13.255], [8.764, 9.302, 17.708], [9.656, 0.631, 13.559], [3.227, 10.108, 10.207], [4.566, 1.678, 14.371], [8.702, 1.876, 15.161], [3.554, 5.024, 19.662], [8.593, 2.281, 19.663], [6.767, 1.593, 11.323], [6.947, 7.527, 14.992], [10.005, 5.228, 21.908], [3.91, 5.008, 17.55], [2.715, 3.569, 12.993], [6.615, 8.984, 13.566], [7.508, 9.384, 21.916], [0.222, 8.745, 18.769], [0.581, 4.204, 14.465], [6.405, 4.886, 16.804], [8.612, 9.634, 15.008], [0.506, 2.228, 12.298], [2.309, 7.111, 16.308], [8.941, 5.496, 13.134], [4.48, 1.392, 21.829]]}, "structure_after_r2SCAN": {"cell_angstrom": [10.5, 10.5, 31.0], "elements": "O O Si Si Si O O O Si O O Si O O Si O Si O Si Si O O O O O Si O Si O O O O Si O Si Si O O Si O O O O Si O O O O O O Si O O Si O O O O O O Si O Si O Si Si O O O Si Si O O O O O O O Hf O O Hf O Hf O Hf Hf O Hf O Hf Hf O O Hf O O O Hf O O O O O O Hf O O Hf O O Hf O O Hf O Hf O Hf O Hf Hf Hf O Hf O Hf O O O Hf O O O O O O O O O Hf O O Hf Ce Ca O O O O O Ca O Ca O Ca O Ce Ca Ce O O O O Ce O Ce O O O O Ca Ce O", "tags": "111000111001100110111010000111100000001000100111101011110011111010111000221111211121221112211211222122211221112111112111122122111212121122111112111111111111111111111111111111", "positions_angstrom": [[4.866, 5.716, 10.868], [9.237, 1.738, 10.149], [1.133, 6.723, 11.23], [5.177, 0.056, 7.14], [10.236, 8.836, 7.526], [8.065, 0.122, 8.84], [1.135, 3.075, 16.997], [4.688, 8.085, 9.906], [9.602, 2.829, 11.336], [1.141, 4.42, 7.92], [4.697, 5.555, 5.96], [1.715, 4.846, 13.676], [8.775, 9.678, 11.087], [2.021, 5.082, 5.555], [1.091, 3.98, 6.354], [0.664, 0.318, 10.452], [1.549, 0.222, 15.78], [6.965, 6.523, 7.103], [9.539, 0.064, 9.867], [4.768, 4.49, 9.763], [1.11, 6.279, 9.694], [5.476, 10.496, 8.703], [8.286, 7.093, 9.518], [4.266, 1.364, 6.741], [8.49, 2.088, 7.111], [3.159, 6.142, 6.086], [2.283, 10.496, 5.77], [4.781, 9.703, 9.96], [2.667, 5.879, 14.448], [2.454, 2.172, 10.683], [2.609, 7.44, 11.421], [9.384, 10.019, 6.73], [2.674, 8.983, 6.284], [4.204, 9.258, 6.861], [2.622, 1.268, 6.754], [8.585, 3.684, 6.767], [8.774, 4.814, 7.947], [2.877, 6.382, 7.673], [2.097, 0.787, 9.905], [6.706, 0.15, 6.534], [2.934, 7.616, 5.402], [1.292, 8.655, 7.115], [4.5, 3.674, 15.377], [8.154, 0.487, 7.262], [1.854, 2.555, 6.175], [10.279, 7.585, 11.405], [3.166, 4.545, 9.487], [8.72, 4.43, 16.333], [5.36, 3.158, 10.454], [9.471, 7.399, 7.334], [4.749, 4.141, 16.878], [7.084, 4.106, 6.176], [7.768, 7.541, 12.058], [2.025, 2.238, 12.257], [8.381, 2.417, 12.345], [1.003, 0.092, 17.331], [10.009, 3.853, 5.921], [5.543, 4.683, 8.324], [7.949, 6.721, 17.402], [9.507, 4.377, 11.078], [8.759, 7.975, 10.856], [1.822, 9.276, 15.1], [7.642, 5.155, 17.266], [2.164, 1.002, 8.313], [4.265, 7.176, 11.194], [2.068, 5.464, 8.736], [2.672, 0.967, 12.985], [5.71, 10.057, 11.219], [3.554, 8.538, 17.6], [8.352, 6.4, 7.966], [6.032, 5.204, 6.85], [10.206, 9.215, 9.107], [8.933, 3.605, 23.826], [1.427, 10.466, 23.208], [6.921, 7.414, 20.149], [5.03, 3.052, 18.029], [0.506, 1.177, 15.005], [1.458, 10.376, 19.886], [2.87, 8.866, 23.656], [-0.065, 3.159, 19.631], [4.22, 7.01, 19.922], [4.356, 10.133, 16.756], [9.511, 8.95, 25.471], [5.469, 3.997, 22.532], [1.458, 1.871, 25.132], [2.638, 1.83, 23.47], [1.071, 1.919, 18.493], [4.522, 5.978, 22.606], [8.159, 5.896, 20.236], [3.687, 3.648, 23.622], [8.244, 1.687, 23.622], [0.1, 0.275, 21.496], [1.679, 7.526, 19.427], [6.368, 5.022, 24.367], [5.483, 0.24, 22.531], [6.933, 4.865, 13.347], [9.324, 7.3, 23.585], [6.77, 8.013, 25.397], [5.495, 6.886, 24.446], [3.898, 0.322, 18.708], [9.438, 10.441, 23.331], [1.062, 3.822, 23.333], [1.538, 8.918, 25.286], [6.404, 2.247, 22.897], [9.746, 6.931, 19.733], [0.184, 7.192, 25.046], [1.281, 7.082, 23.347], [1.393, 1.949, 21.779], [5.383, 7.573, 21.478], [1.875, 5.235, 21.385], [1.45, 5.297, 25.355], [4.489, 2.006, 19.703], [7.738, 4.558, 18.813], [3.04, 0.933, 15.999], [8.078, 0.568, 16.417], [6.401, 1.212, 20.06], [8.277, 5.51, 23.587], [4.763, 7.672, 12.652], [0.172, 3.564, 21.538], [0.037, 7.826, 16.844], [3.159, 9.031, 19.66], [2.581, 5.442, 23.647], [0.07, 3.654, 25.027], [2.678, 8.386, 21.7], [7.94, 8.809, 23.992], [9.453, 1.689, 25.314], [10.034, 3.013, 15.815], [7.206, 4.83, 21.764], [9.25, 2.054, 21.81], [6.937, 10.603, 23.99], [0.724, 7.08, 21.249], [9.474, 5.48, 25.367], [9.5, 6.837, 14.446], [4.954, 8.658, 23.209], [6.957, 7.159, 22.958], [2.64, 2.855, 19.346], [3.499, 7.033, 24.708], [3.865, 0.29, 23.894], [9.287, 1.752, 17.54], [4.922, 9.443, 20.71], [8.667, 7.837, 15.89], [4.787, 3.962, 20.635], [-0.108, 8.812, 21.386], [0.245, 10.539, 24.92], [7.184, 9.734, 19.706], [5.185, 5.717, 14.361], [1.064, 5.592, 12.357], [6.347, 0.986, 13.133], [4.763, 9.737, 14.723], [6.215, 0.349, 17.042], [9.182, 0.135, 19.908], [2.972, 9.249, 13.208], [8.475, 9.377, 17.584], [9.486, 0.667, 13.455], [3.253, 10.187, 10.255], [4.39, 1.798, 14.277], [8.494, 1.917, 15.03], [3.239, 5.143, 19.558], [8.282, 2.403, 19.515], [6.696, 1.61, 11.232], [6.768, 7.544, 14.872], [9.656, 5.419, 21.764], [3.597, 5.22, 17.411], [2.586, 3.574, 13.028], [6.465, 9.035, 13.469], [7.158, 9.524, 21.813], [-0.065, 8.885, 18.63], [0.384, 4.245, 14.403], [6.123, 5.052, 16.698], [8.384, 9.682, 14.888], [0.383, 2.304, 12.244], [2.125, 7.156, 16.273], [8.727, 5.475, 13.033], [4.121, 1.561, 21.706]]}, "run_times": ["melt and quench of 2 cells with the learned potential PET-MAD, 64 runs (174 atoms): 2,897 to 6,172 s each on 4 vCPUs (AMD EPYC, Intel Xeon).", "r²SCAN relaxation, 128 runs (174 atoms): 492 to 6,508 s each on 16 vCPUs (AMD EPYC, Intel Xeon).", "HSE06 single point, 3 runs (174 atoms): 1,021 to 1,399 s each on 16 vCPUs (Intel Xeon)."]}